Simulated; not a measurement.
{"formula": "Sr2Pt(OH)8", "space_group": "P2_1/c", "property": "relaxed structure and formation energy", "method": {"name": "r²SCAN", "program": "dft", "known_error": "On oxides and halides in our tests, it missed measured formation enthalpies by 0.07 eV per atom and volumes by 1% on average. Its competing phases and elements may have used any of our builds. Put on one zero, their energies agreed within 0.13 meV per atom in nine of ten, but about one magnetic run in fifty ended in another state."}, "notes": ["A learned potential took the relaxation's first steps, and DFT finished it. No distortion of lower symmetry was looked for, except any that an order of spins or orbitals brings, so the crystal may be unstable against one.", "The values with spin–orbit coupling rest on a further run, with no atom moved. All the others leave it out.", "The hull is built from a list of measured and predicted phases of these elements, in the same method. Most of those were relaxed by a learned potential and then loosely by DFT, which in a few left the potential's cell as it was.", "In our tests the cohesive energies of 22 transition metals missed by 0.4 eV per atom on average, and a compound carries its elements' errors in proportion.", "The formation energy leaves out zero-point energy, which matters with so much hydrogen.", "A label such as O1 counts that element's sites, in the structure's order.", "The formation energy is relative to fcc Sr (ferromagnetic in r²SCAN, unlike the real metal; the moments lower that metal by about 8 meV per Sr atom), fcc Pt, O₂ molecules and H₂ molecules.", "Our list of phases has no other structure of this formula, so none was compared.", "In our tests on compounds of Rh, Ir, Pd, Pt or Au with oxygen or a halogen, the gap in r²SCAN was typically 30 to 50% narrower than HSE06's, which may itself be too wide."], "structure": {"cell": {"a": 5.973, "b": 11.013, "c": 5.987, "beta": 113.07}, "sites": [["Sr", "4e", 0.2726, 0.1277, 0.6049], ["Pt", "2a", 0, 0, 0], ["O", "4e", 0.0173, 0.1691, 0.8747], ["O", "4e", 0.118, 0.5616, 0.2478], ["O", "4e", 0.3471, 0.0263, 0.2354], ["O", "4e", 0.4423, 0.7298, 0.4725], ["H", "4e", 0.1471, 0.6924, 0.734], ["H", "4e", 0.2398, 0.6253, 0.3354], ["H", "4e", 0.3643, 0.7396, 0.0751], ["H", "4e", 0.4106, 0.0872, 0.1586]], "relaxed_in": "r²SCAN", "before_relaxation": {"source": "a calculated one from the Materials Project", "space_group": "P2_1/c", "cell": {"a": 6.06, "b": 11.188, "c": 6.072, "beta": 113.53}, "sites": [["Sr", "4e", 0.2709, 0.1287, 0.6053], ["Pt", "2a", 0, 0, 0], ["O", "4e", 0.0196, 0.169, 0.878], ["O", "4e", 0.1206, 0.5594, 0.2495], ["O", "4e", 0.3457, 0.0235, 0.2439], ["O", "4e", 0.4462, 0.7257, 0.4672], ["H", "4e", 0.1459, 0.6932, 0.7252], ["H", "4e", 0.2458, 0.6221, 0.3373], ["H", "4e", 0.365, 0.741, 0.0634], ["H", "4e", 0.4108, 0.084, 0.1693]]}}, "values": {"formation_energy_eV_per_atom": -1.518, "energy_above_hull_meV_per_atom": 0, "cohesive_energy_eV_per_atom": 4.19, "band_gap_eV": 3.09, "gap_is_direct": false, "least_direct_gap_eV": 3.11, "density_g_per_cm3": 4.64, "volume_Å3_per_atom": 9.53, "magnetic_order": "none", "formation_energy_with_spin_orbit_eV_per_atom": -1.523, "band_gap_with_spin_orbit_eV": 3.07, "least_direct_gap_with_spin_orbit_eV": 3.07, "dimensions_of_bonding": 3, "is_polar": false, "nearest_neighbours_Å": {"O–H": 0.97, "Pt–O": 2.02, "Sr–O": 2.49}, "neighbours": {"Sr": "8 O at 2.49 to 2.75 Å [distorted SrO₈ triangular dodecahedron]", "Pt": "6 O (4 at 2.02 and 2 at 2.03 Å) [PtO₆ octahedron, angles 87 to 93°]", "O1, O2 and O3": "1 H at 0.97 to 1.00 Å, 1 Pt at 2.02 to 2.03 Å and 2 Sr at 2.56 to 2.75 Å", "O4": "1 H at 0.97 Å and 2 Sr at 2.49 and 2.68 Å (Sr–O–Sr 102°)", "H1": "1 O at 0.98 Å, facing 1 O at 1.98 Å (O–H···O 167°)", "H2": "1 O at 1.00 Å, facing 1 O at 1.64 Å (O–H···O 178°)", "H3 and H4": "1 O at 0.97 Å, facing 1 O at 2.10 to 2.24 Å (O–H···O 138 to 174°)"}, "shortest_distances_of_other_pairs_Å": {"Sr–Pt": 3.62}, "lowest_mixture_of_other_formulas": [{"formula": "SrPt(OH)6", "space_group": "P2_1/c", "share_of_atoms": 0.737, "formation_energy_eV_per_atom": -1.338, "structure_is_by_analogy": true}, {"formula": "Sr(OH)2", "space_group": "Pnma", "share_of_atoms": 0.263, "formation_energy_eV_per_atom": -1.973, "structure_is_from": "the Materials Project"}], "energy_above_that_mixture_meV_per_atom": -13}, "notes_on_the_results": {"notes": ["Through its 8 O, Sr shares edges with 4 Sr and 2 Pt, and corners with 2 Pt. Through its 6 O, Pt shares edges with 4 Sr, and corners with 4 Sr.", "The relaxed crystal is itself among the listed phases, one from the Materials Project, and the Materials Project or the COD lists a sample in its space group.", "No moments survive from a start with parallel spins.", "The band gap is indirect, from the zone-boundary point k = (0.5, 0, 0) to a point near k = (0.48, 0.02, −0.43). The least direct gap lies at a point near k = (0.49, 0.02, −0.39). Here k is in the reciprocal axes of the conventional cell."]}, "run_times": {"relaxation_and_ground_state": ["The learned potential PET-MAD, first guess at the structure, which DFT may not use (38 atoms): 12 s on 4 vCPUs (Intel Xeon).", "r²SCAN single point, 2 runs (38 atoms): 13 s (24 k-points, spin-polarised) and 14 s (126 k-points) on 16 vCPUs (AMD EPYC).", "r²SCAN single point (38 atoms, 18 k-points): 11 s on 4 vCPUs (AMD EPYC).", "r²SCAN relaxation (38 atoms, 24 k-points, 7 steps): 12 s on 16 vCPUs (Intel Xeon).", "r²SCAN single point with band energies, 4 runs (38 atoms, 24 k-points): from 7 s (bands at 10 k-points) to 21 s (bands at 96 k-points) on 16 vCPUs (AMD EPYC), summing to 53 s.", "r²SCAN+SOC single point with band energies (38 atoms, 18 k-points, bands at 14 k-points): 18 s on 16 vCPUs (AMD EPYC).", "Together these used 31 vCPU-minutes."]}}